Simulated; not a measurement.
{"formula": "KNiCl3", "space_group": "P6_3/mmc", "property": "relaxed structure and formation energy", "method": {"name": "r²SCAN+U (U = 2.4 eV on Ni)", "program": "dft", "known_error": "On oxides and halides with a U in our tests, it missed measured formation enthalpies by 0.03 eV per atom and volumes by 1% on average. Its competing phases and elements may have used any of our builds. Put on one zero, their energies agreed within 0.13 meV per atom in nine of ten, but about one magnetic run in fifty ended in another state."}, "notes": ["A learned potential took the relaxation's first steps, and DFT finished it. No distortion of lower symmetry was looked for, except any that an order of spins or orbitals brings, so the crystal may be unstable against one.", "The hull is built from a list of measured and predicted phases of these elements, in the same method. Most of those were relaxed by a learned potential and then loosely by DFT, which in a few left the potential's cell as it was.", "The energies of the metals with a U, and of O₂, F₂ and Cl₂, each have a shift that is fitted to measured formation enthalpies.", "The formation energy is relative to bcc K, Ni's fitted energy and Cl₂'s fitted energy.", "Its gap is called direct or indirect in the zone of the magnetic cell, which is twice as large as the crystal's primitive cell and folds its bands.", "In our tests on five chlorides and bromides, the gap in r²SCAN with a U was up to 1.5 eV too narrow.", "r²SCAN+U can choose the wrong magnetic order, or give one to a crystal that really has none."], "values": {"formation_energy_eV_per_atom": -1.526, "energy_above_hull_meV_per_atom": 0, "band_gap_eV": 3.32, "gap_is_direct": false, "least_direct_gap_eV": 3.35, "density_g_per_cm3": 2.82, "volume_Å3_per_atom": 24.07, "magnetic_order": "antiferromagnetic", "kind_of_order_is_decided_in_this_method": true, "net_moment_μB_per_formula_unit": 0.0, "dimensions_of_bonding": 3, "is_polar": false, "nearest_neighbours_Å": {"Ni–Cl": 2.41, "K–Cl": 3.43}, "neighbours": {"K": "12 Cl (6 at 3.43 and 6 at 3.60 Å) [KCl₁₂ anticuboctahedron]", "Ni": "6 Cl at 2.41 Å [NiCl₆ octahedron, angles 86 to 94°]", "Cl": "2 Ni at 2.41 Å (75° apart) and 4 K (2 at 3.43 and 2 at 3.60 Å)"}, "shortest_distances_of_other_pairs_Å": {"Ni–Ni": 2.95}, "lowest_mixture_of_other_formulas": [{"formula": "NiCl2", "space_group": "R-3m", "share_of_atoms": 0.6, "formation_energy_eV_per_atom": -1.044, "structure_is_from": "the Materials Project"}, {"formula": "KCl", "space_group": "Fm-3m", "share_of_atoms": 0.4, "formation_energy_eV_per_atom": -2.226, "structure_is_from": "the Materials Project"}], "energy_above_that_mixture_meV_per_atom": -10}, "measured": ["Measured on KNiCl3 (P63cm): volume 23.80 Å³/atom (diffraction)."], "structure": {"cell": {"a": 6.862, "c": 5.902}, "sites": [["K", "2c", "1/3", "2/3", 0.25], ["Ni", "2a", 0, 0, 0], ["Cl", "6h", 0.8396, 0.6792, 0.25]], "relaxed_in": "r²SCAN+U (U = 2.4 eV on Ni)", "before_relaxation": {"source": "a calculated one from the Alexandria database", "space_group": "P6_3/mmc", "cell": {"a": 6.922, "c": 5.924}, "sites": [["K", "2c", "1/3", "2/3", 0.25], ["Ni", "2a", 0, 0, 0], ["Cl", "6h", 0.8421, 0.6842, 0.25]]}}, "notes_on_the_results": {"notes": ["Through its 6 Cl, Ni shares faces with 2 Ni. That count leaves out K.", "Another structure of this formula, a measured one (COD 2106118) in space group P6_3cm, lies 3 meV per atom below the crystal, which counts as a tie, and has nearly the same volume.", "The relaxed crystal is itself among the listed phases, one built by analogy with a form of RbNiCl₃.", "Occupations of the d shells' natural orbitals, out of 1 for each spin, with U = 2.4 eV on Ni: Ni, majority 1.00 × 5 and minority 1.00 × 3, 0.18 × 2."]}, "run_times": {"relaxation_and_ground_state": ["The learned potential PET-OMat, first guess at the structure, which DFT may not use (10 atoms): 10 s on 4 vCPUs (AMD EPYC).", "r²SCAN+U single point, 9 runs: from 7 s (10 atoms, 4×4×4 k-mesh, light settings) to 25 s (20 atoms, 32 k-points, spin-polarised, light settings) on 4 vCPUs (Intel Xeon), summing to 2.6 min.", "r²SCAN+U single point (20 atoms, 126 k-points, spin-polarised): 22 s on 16 vCPUs (Intel Xeon).", "r²SCAN+U relaxation (10 atoms, 4×4×4 k-mesh, spin-polarised, 5 steps): 27 s on 4 vCPUs (Intel Xeon).", "r²SCAN+U single point with band energies, 2 runs (20 atoms, 126 k-points, spin-polarised): 39 s (bands at 36 k-points) and 55 s (bands at 59 k-points) on 16 vCPUs (Intel Xeon).", "Together these used 44 vCPU-minutes."]}}